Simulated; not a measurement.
{"formula": "Al2SbAs", "space_group": "P-4m2", "property": "a dopant's or impurity's charge states, levels and formation energy", "of": {"defect": "I on As's site"}, "series": ["Guests on As's site in Al2SbAs (P-4m2)", "I on As's site in different crystals"], "results": {"r²SCAN+rVV10": {"method": {"name": "r²SCAN+rVV10 supercell at one k-point, searched from several starting structures in PBEsol, corrected for its size, and set against HSE06's band edges, with the energies of the states that are stable or nearly so from a larger supercell of 96 atoms at four k-points", "program": "VASP 6.6.1 for the supercells and the alignment of the band edges, and our DFT code for the host's permittivities, gap in HSE06 and competing phases, with our own scripts for the search, the relaxations and the size correction", "known_error": "As it's run here, against 16 measured levels of s and p elements on a site (12 in Si or Ge), this method was 0.09 eV off on average, or 7% of the gap (34% at worst), where guessing mid-gap is 31% off. That passed our mark. It gave no value for 2 more. The tests of the method as it's run here weren't blind: the calculation, and our rules for which values count, were refined after results on those cases had been seen, though nothing was fitted to them. Formation energies were checked only for 8 interstitial 3d metals in Si, and were 0.43 eV (16%) from measured ones on average, and mostly too low.", "formation_energies": "They are VASP's, all lowered by 0.07 eV, which is our DFT code's difference from it on single points at a charge of +2, each with its own elements. That is because VASP's PAW files here are lighter."}, "values": {"host_band_gap_in_HSE06_eV": 1.33, "stable_charges": [2, 1, 0], "further_charges_may_be_stable": true, "transition_levels": [{"charges": "+2/+1", "rests_on": "a hydrogen-like model with r²SCAN's band mass", "above_valence_band_eV": 1.24, "below_conduction_band_eV": 0.1, "kind": "shallow donor"}, {"charges": "+1/0", "rests_on": "a hydrogen-like model with r²SCAN's band mass", "above_valence_band_eV": 1.31, "below_conduction_band_eV": 0.02, "kind": "shallow donor"}], "formation_energy_with_fermi_level_at_valence_band_top_eV": {"+2": 0.14, "+1": 1.37, "0": 2.68}, "formation_energy_with_fermi_level_in_mid_gap_eV": 1.47, "growth_for_these_energies": {"favours_the_defect": "most", "chemical_potentials_from_elements_at_0_K_eV": {"I": -1.06, "As": -1.22}, "in_equilibrium_with": ["the phases into which the crystal would decompose, in its place", "elemental Al", "I₂ gas at 1000 K and 1 bar", "solid AlAs from the Materials Project"]}}, "bader_charges": {"method": "Bader's partition of r²SCAN+rVV10's density in our DFT code, on VASP's structures and spins, in units of e. They are usually much smaller than formal charges.", "by_the_cell's_charge": {"+2": {"guest": -0.81, "atom_that_it_replaces": -2.06, "nearest_neighbours": [{"element": "Al", "count": 4, "mean_charge": 1.93, "in_the_perfect_crystal": 1.99}]}}}, "second_code": {"method": "Our DFT code repeated the stable states in r²SCAN+rVV10 as single points on VASP's structures and spins, with its own PAW files and its own energies of the elements. It then searched each for a lower electronic state, with the spin free and the atoms held. The structures, the band edges, any change in a larger supercell and any hydrogen-like estimate are taken from the first calculation, so those aren't checked.", "formation_energy_from_the_elements_in_mid_gap": {"VASP_eV": 1.69, "dft_eV": 1.63, "difference_as_percent": -3.8}, "search_by_charge": {"+2": "It found no state more than 0.05 eV lower."}}}, "HSE06": {"method": {"name": "HSE06 supercell at one k-point, with the atoms relaxed from where r²SCAN+rVV10 left them after a search in PBEsol, and corrected for its size, with r²SCAN+rVV10's changes of energy in a larger supercell of 96 atoms at four k-points", "program": "Our DFT code, after the semilocal runs in VASP 6.6.1, with our own scripts for the search, the relaxations and the size correction", "known_error": "As it's run here, against 18 measured levels of s and p elements on a site (13 in Si or Ge), this method was 0.08 eV off on average, or 9% of the gap (36% at worst), and mostly too high, where guessing mid-gap is 32% off. That passed our mark. The tests of the method as it's run here weren't blind: the calculation, and our rules for which values count, were refined after results on those cases had been seen, though nothing was fitted to them."}, "values": {"host_band_gap_eV": 1.34, "stable_charges": [2, 1, 0], "further_charges_may_be_stable": true, "transition_levels": [{"charges": "+2/+1", "rests_on": "a hydrogen-like model with r²SCAN's band mass", "above_valence_band_eV": 1.25, "below_conduction_band_eV": 0.1, "kind": "shallow donor"}, {"charges": "+1/0", "rests_on": "a hydrogen-like model with r²SCAN's band mass", "above_valence_band_eV": 1.32, "below_conduction_band_eV": 0.02, "kind": "shallow donor"}]}}, "DD-RSH-CAM": {"method": {"name": "DD-RSH-CAM supercell at one k-point, with the atoms relaxed from where r²SCAN+rVV10 left them after a search in PBEsol, and corrected for its size, with r²SCAN+rVV10's changes of energy in a larger supercell of 96 atoms at four k-points", "program": "Our DFT code, after the semilocal runs in VASP 6.6.1, with our own scripts for the search, the relaxations and the size correction", "known_error": "As it's run here, against 16 measured levels of s and p elements on a site (13 in Si or Ge), this method was 0.10 eV off on average, or 10% of the gap (42% at worst), and mostly too high, where guessing mid-gap is 31% off. That passed our mark. It gave no value for 2 more. The tests of the method as it's run here weren't blind: the calculation, and our rules for which values count, were refined after results on those cases had been seen, though nothing was fitted to them."}, "values": {"host_band_gap_eV": 1.42, "stable_charges": [2, 1, 0], "further_charges_may_be_stable": true, "transition_levels": [{"charges": "+2/+1", "above_valence_band_eV": 1.25, "below_conduction_band_eV": 0.17, "doubt": "One of its states may have a widely spread carrier, so it is less sure"}, {"charges": "+1/0", "above_valence_band_eV": null, "below_conduction_band_eV": null}]}}}, "formation_energy_from_the_elements_in_mid_gap": {"about": "The guest comes from its element at 0 K, and any atom that it replaces returns to its own, so no compound limits their chemical potentials. The Fermi level is in the middle of HSE06's gap, and each method has its own lowest charge there. The elements have r²SCAN's structures and magnetic orders in each method, but for weak moments and moves worth under 0.05 eV, and any change that r²SCAN found in a larger supercell is added in each. Unless it's noted otherwise, the r²SCAN and rev-vdW-DF2 values are VASP's, shifted by our DFT code's difference from it on single points in r²SCAN. The HSE06 value comes from the same code and supercells as its levels, with no dispersion forces. The rev-vdW-DF2 value comes from single points in VASP on r²SCAN's structures and spins, at each charge within 0.5 eV of the lowest in r²SCAN. HSE06's and rev-vdW-DF2's formation energies haven't been checked against measurements.", "r²SCAN+rVV10": {"program": "VASP, shifted towards our DFT code", "charge": 2, "energy_eV": 1.63}, "HSE06": {"program": "our DFT code", "charge": 2, "energy_eV": 1.69, "by_charge_with_fermi_level_at_valence_band_top_eV": {"+2": 0.35}}, "rev-vdW-DF2": {"program": "VASP, shifted towards our DFT code", "charge": 2, "energy_eV": 1.59}, "agreement": {"on_the_sign": "they agree", "spread_eV": 0.1, "spread_as_percent_of_the_mean_size": 6}}, "explaining_quantities": {"about": "These are for the first supercell, and the charges that came out stable, except those whose energy is only an estimate. Each functional relaxes from the last one's structure, and stops once it's predicted to gain under 8 meV more (16 in r²SCAN, after its first step), so distances may be a few hundredths of an Å off its own minimum, or still the last one's. One k-point can split bonds that should be equal, by as much as 6% for a soft centre in a narrow gap, and so a splitting of that size doesn't show a real distortion. A guest's move off its site may be false too. Orbitals are Kohn–Sham ones at the supercell's one k-point, which misses the band edges, and count from that functional's own valence-band top with no correction for the cell's charge, so they aren't transition levels. The nearest atoms needn't all be bonded.", "host_band_edges_on_r²SCAN+rVV10's_structure_with_the_mean_potentials_aligned": {"r²SCAN+rVV10": {"valence_band_top_eV": 0.0, "conduction_band_bottom_eV": 1.02}, "HSE06": {"valence_band_top_eV": -0.25, "conduction_band_bottom_eV": 1.08}}, "host_static_permittivity_in_r²SCAN_principal_values": [11.2], "r²SCAN+rVV10": {"moments_and_shares": "within VASP's atomic spheres", "nearest_atoms_of_the_replaced_atom_Å": {"Al": [2.49, 2.49, 2.49, 2.5]}, "by_charge": {"+2": {"no_atom_moved_in_this_functional": true, "nearest_atoms_Å": {"Al": [2.88, 2.91, 2.93, 2.93]}, "guest_off_its_site_Å": 0.01, "largest_move_of_a_host_atom_Å": 0.44, "the_cell's_moment_μB": 0, "highest_filled_orbital": {"eV": -0.42, "percent_on_the_guest": 0}, "lowest_empty_orbital": {"eV": 1.3, "percent_on_the_guest": 7}}}}, "HSE06": {"moments_and_shares": "Hirshfeld's and Voronoi's, in our DFT code", "nearest_atoms_of_the_replaced_atom_Å": {"Al": [2.5, 2.5, 2.5, 2.5]}, "by_charge": {"+2": {"nearest_atoms_Å": {"Al": [2.9, 2.91, 2.93, 2.93]}, "guest_off_its_site_Å": 0.0, "largest_move_of_a_host_atom_Å": 0.43, "the_cell's_moment_μB": 0, "highest_filled_orbital": {"eV": -0.46, "percent_on_the_guest": 0}, "lowest_empty_orbital": {"eV": 1.65, "percent_on_the_guest": 4}}}}, "DD-RSH-CAM": {"moments_and_shares": "Hirshfeld's and Voronoi's, in our DFT code", "nearest_atoms_of_the_replaced_atom_Å": {"Al": [2.5, 2.5, 2.5, 2.5]}, "by_charge": {"+2": {"nearest_atoms_Å": {"Al": [2.9, 2.91, 2.92, 2.92]}, "guest_off_its_site_Å": 0.0, "largest_move_of_a_host_atom_Å": 0.42, "the_cell's_moment_μB": 0, "highest_filled_orbital": {"eV": -0.46, "percent_on_the_guest": 0}, "lowest_empty_orbital": {"eV": 1.71, "percent_on_the_guest": 4}}, "+1": {"nearest_atoms_Å": {"Al": [2.9, 2.9, 2.91, 2.92]}, "guest_off_its_site_Å": 0.01, "largest_move_of_a_host_atom_Å": 0.43, "the_cell's_moment_μB": 1, "moment_on_the_guest_μB": 0.05, "highest_filled_orbital": {"eV": 1.31, "percent_on_the_guest": 4}, "lowest_empty_orbital": {"eV": 1.75, "percent_on_the_guest": 4}}}}}, "structure": {"host": {"relaxed_in": "r²SCAN+rVV10", "relaxed_by": "our DFT code", "cell": {"a": 4.179, "c": 5.918}, "sites": [["Al", "2g", 0, 0.5, 0.2691], ["Sb", "1a", 0, 0, 0], ["As", "1c", 0.5, 0.5, 0.5]], "starting_structure": "an ordered model of a disordered alloy, made by putting other elements into a structure from the Materials Project or the Crystallography Open Database and relaxing it with the learned potential PET-OMat"}, "defect_in_r²SCAN+rVV10": {"supercell_vectors_Å": [[-4.179, -8.358, -5.918], [4.179, -8.358, 5.918], [-8.358, 4.179, 5.918]], "the_16_nearest_atoms_from_the_guest_by_charge_Å": {"+2": [["Al", 2.43, 0.0, -1.56], ["Al", -0.01, 2.44, 1.6], ["Al", -2.46, 0.0, -1.59], ["Al", 0.0, -2.46, 1.6], ["Sb", 2.08, 2.14, -2.97], ["Sb", 2.08, -2.14, -2.97], ["Sb", -2.15, -2.09, 2.98], ["Sb", -2.09, -2.15, -2.98], ["Sb", 2.15, 2.08, 2.99], ["Sb", -2.09, 2.15, -2.99], ["Sb", -2.17, 2.07, 2.99], ["Sb", 2.16, -2.08, 2.99], ["As", -0.02, 4.24, -0.03], ["As", 4.25, 0.0, 0.06], ["As", 0.02, -4.25, -0.04], ["As", -4.27, -0.01, 0.03]]}}}, "notes": {"on all the methods": ["There, at one mean-value k-point, away from Γ, VASP relaxed 39 defect structures with PBEsol, and then, with r²SCAN+rVV10, the best at each charge that the defect held. A relaxation stops, often at its first step in the second functional, once it is predicted to gain under 4 meV more in the first or 8 meV in the second (16 after its first step), and that gain is counted. One that runs out of steps may have up to 50 meV left. Of the structures in PBEsol, 28 began from random distortions, at charges of +2, +1 and 0, and eight of these came to no usable end. Where PBEsol left other forms near the best there, the lowest few were relaxed in r²SCAN+rVV10 too. That stage found no clearly lower state that is counted.", "Only the nearest neighbours are listed, so longer bonds may be left out.", "Every value leaves out spin–orbit coupling, which in r²SCAN+rVV10 narrows the host's gap by 0.17 eV (17%).", "The host was relaxed with its symmetry kept. On a coarser k-mesh that both codes took, VASP's gap with the supercell's PAW files differs from our DFT code's in HSE06 by +0.025 eV (+1.9%), and in DD-RSH-CAM by +0.101 eV (+7.2%). The conduction-band bottom is set by our DFT code's gap, so depths below it from VASP's cells would change by as much against VASP's own.", "DD-RSH-CAM's share of exact exchange comes from the electronic permittivity in r²SCAN, and wasn't made self-consistent. Fitted to the screening in the random-phase approximation on r²SCAN's bands, its inverse range is 1.17 Å⁻¹.", "The search can still miss a lower structure. In 91 settled defects of a random sample, twelve further random starting structures at each charge that they held lowered the least energy at some Fermi level by over 0.1 eV in 11, in r²SCAN's first supercell. The median of those falls was 0.4 eV (17% of the gap), and the largest 1.9 eV. Counting unstable charges too, 27 of 424 states fell by over 0.1 eV. This record's values include no such further random structures.", "To scale any error here, 0.1 eV is 7.5% of this crystal's gap in HSE06. The tests and other runs of ours that the methods' notes cite mostly used earlier builds of the programs."], "on r²SCAN+rVV10": ["Aligned by the mean electrostatic potential, HSE06's valence-band top lies 0.25 eV below r²SCAN+rVV10's, and its conduction-band bottom 0.06 eV above r²SCAN+rVV10's, whose gap is 1.02 eV with the supercell's settings. Unless it is said below, a deep level stays put while those edges move, so its depth changes by that edge's shift.", "With r²SCAN+rVV10, VASP also relaxed the states that are stable or nearly so in a larger supercell, of 96 atoms whose images lie 14.5 Å apart, and corrected them likewise. That changed their energies by −0.04 eV at +2, +0.05 eV at +1 and +0.12 eV at 0. In that cell they and the perfect crystal were last relaxed with four k-points in place of one, which by itself changed their energies by up to 0.01 eV, except that a state with a trapped or a widely spread carrier kept one, and takes that change from a state without it. The results include those changes, while the structures are the first cell's. Any other charge takes the change of the nearest one that was repeated. Counting from the valence-band top, the first cell alone gave (+2/+1) at 1.23 eV; (+1/0) not settled.", "The level (+2/+1) is shallow: no deeper state of its electron was found by a search that began in PBEsol, and a hydrogen-like model with a calculated band mass of 0.22 free-electron masses binds it by roughly 0.096 eV. The level (+1/0) is shallow: no deeper state of its electron was found by a search that began in PBEsol, and a hydrogen-like model with a calculated band mass of 0.22 free-electron masses binds it by roughly 0.024 eV.", "At a charge of +2, it has 4 Al at 2.88 to 2.93 Å, where As had 4 Al at 2.50 Å.", "These energies put the crystal 37 meV per atom above its competing phases of other formulas, so it is taken as level with them, which narrows the chemical potentials' range or fixes them.", "No run was made at a negative charge, since the search stops where PBEsol shows no level of the defect's own for more electrons, so such a state isn't ruled out.", "I₂ is taken as no richer than at 1000 K and 1 bar, and all else is at 0 K.", "The supercell's shape and volume were held, and the strain around this I reaches its images, so the formation energies may be too high or too low.", "The chemical potentials rest on energies at 0 K in r²SCAN+rVV10, by our DFT code, of the elements, the host and any competing phases, each relaxed within its symmetry and searched for lower magnetic states in small cells. Those phases were picked from lists of known and predicted crystals by earlier calculations and learned potentials' estimates, so one may have been missed. Unmeasured cells that seem to be only the host with a little of the guest weren't counted."], "on HSE06": ["Our DFT code then relaxed the perfect cell and four of the defect's structures in HSE06, on the same lattice but without dispersion forces. The perfect cell's atoms moved by up to 0.01 Å, which gained 0.01 eV, and the defect's structures were given the same moves beforehand. The valence-band top and the gap of 1.34 eV are HSE06's by our DFT code for the crystal's own cell, whose atoms were relaxed likewise, but on a k-mesh and with its symmetry kept. That widened the gap by 0.01 eV.", "At each structure's end our DFT code searched for a lower electronic state, with the net spin free. The atoms were held in that search, so it can miss a state that is lower only once they have moved. For the states that count it found none more than 0.03 eV lower.", "With r²SCAN+rVV10, VASP also relaxed the states that are stable or nearly so in a larger supercell, of 96 atoms whose images lie 14.5 Å apart, and corrected them likewise. That changed their energies by −0.04 eV at +2, +0.05 eV at +1 and +0.12 eV at 0. In that cell they and the perfect crystal were last relaxed with four k-points in place of one, which by itself changed their energies by up to 0.01 eV, except that a state with a trapped or a widely spread carrier kept one, and takes that change from a state without it. HSE06 wasn't run in that cell, and its energies at those charges are given the same changes. Any other charge takes the change of the nearest one that was repeated.", "As the Fermi level rises through the gap, the defect's charge goes from +2 to +1, then 0. (+2/+1) is shallow: no deeper state of its electron was found, and a hydrogen-like model with a calculated band mass of 0.22 free-electron masses binds it by roughly 0.096 eV. (+1/0) is shallow: no deeper state of its electron was found, and a hydrogen-like model with a calculated band mass of 0.22 free-electron masses binds it by roughly 0.024 eV. No negative state was found to be stable in the gap.", "Counting from the valence-band top, the study from r²SCAN+rVV10's energies, in HSE06's gap of 1.33 eV on r²SCAN's structure, has (+2/+1) shallow, about 0.096 eV from the conduction-band bottom by a hydrogen-like model; (+1/0) shallow, about 0.024 eV from the conduction-band bottom by a hydrogen-like model.", "At a charge of +2, it has 4 Al at 2.90 to 2.93 Å, where As had 4 Al at 2.50 Å.", "The defect's own relaxation in HSE06 gained 0.01 eV at +2, 0.01 eV at +1 and 0.01 eV at 0.", "No run was made at a negative charge, since the search stops where PBEsol shows no level of the defect's own for more electrons, so such a state isn't ruled out.", "A shallow level's depth isn't the hybrid's own, since the model takes the mass and permittivity that the study in r²SCAN used."], "on DD-RSH-CAM": ["Our DFT code then relaxed the perfect cell and four of the defect's structures in DD-RSH-CAM, on the same lattice but without dispersion forces. The perfect cell's atoms moved by up to 0.01 Å, which gained 0.00 eV, and the defect's structures were given the same moves beforehand. The valence-band top and the gap of 1.42 eV are DD-RSH-CAM's by our DFT code for the crystal's own cell, whose atoms were relaxed likewise, but on a k-mesh and with its symmetry kept. That widened the gap by 0.01 eV. DD-RSH-CAM's share of exact exchange falls from 100% at short range to 11% at long range, which is the inverse of the crystal's electronic permittivity, and is half way between at 0.4 Å.", "A carrier is widely spread in the hybrid. Such an electron's level is less sure.", "At each structure's end our DFT code searched for a lower electronic state, with the net spin free. The atoms were held in that search, so it can miss a state that is lower only once they have moved. For the states that count it found none more than 0.03 eV lower.", "With r²SCAN+rVV10, VASP also relaxed the states that are stable or nearly so in a larger supercell, of 96 atoms whose images lie 14.5 Å apart, and corrected them likewise. That changed their energies by −0.04 eV at +2, +0.05 eV at +1 and +0.12 eV at 0. In that cell they and the perfect crystal were last relaxed with four k-points in place of one, which by itself changed their energies by up to 0.01 eV, except that a state with a trapped or a widely spread carrier kept one, and takes that change from a state without it. DD-RSH-CAM wasn't run in that cell, and its energies at those charges are given the same changes. Any other charge takes the change of the nearest one that was repeated.", "As the Fermi level rises through the gap, the defect's charge goes from +2 to +1, then 0. (+2/+1) lies 1.25 eV above the valence-band top and 0.17 eV below the conduction-band bottom. (+1/0) isn't settled: at a charge of 0, a further electron may well be held like the one before it, but this method can't show by how much. It isn't known whether the defect can turn negative.", "Counting from the valence-band top, the study from r²SCAN+rVV10's energies, in HSE06's gap of 1.3 eV, has (+2/+1) shallow, about 0.096 eV from the conduction-band bottom by a hydrogen-like model; (+1/0) shallow, about 0.024 eV from the conduction-band bottom by a hydrogen-like model.", "At a charge of +2, it has 4 Al at 2.90 to 2.92 Å, where As had 4 Al at 2.50 Å. At a charge of +1, with one unpaired electron, it has 4 Al at 2.90 to 2.92 Å, where As had 4 Al at 2.50 Å.", "The defect's own relaxation in DD-RSH-CAM gained 0.00 eV at +2, 0.00 eV at +1 and 0.01 eV at 0. At a charge of +1 a carrier has a wide orbital, which in so small a cell gains up to 0.18 eV too much by exchange with itself, so it may be bound that much less.", "The following capture's numbers are only for information, and aren't settled, since a carrier has a wide orbital, which so small a cell confines. At a charge of +1 the defect can capture a hole from the valence-band top, which frees 1.25 eV. The atoms then move, by 0.5 amu^½ Å in mass-weighted distance, and give 0.03 eV to phonons, so the emission peaks at 1.22 eV. Of that relaxation, 0.02 eV is the correction for the cell's size, mostly for the ions' polarisation beyond it. The motion and its forces are only those within the cell. They relax too little within the cell for the phonons' energy to be told from noise, but by a classical estimate the band is 0.10 eV wide at half its height at 300 K. As it came, that energy is 38 meV, for a Huang–Rhys factor of 0.9, which is only for information. Any error in DD-RSH-CAM's gap passes into these energies.", "These further numbers aren't settled. By DD-RSH-CAM's own states, at +2, +1 and 0, (+1/0) lies 0.09 eV inside the conduction band. The energy of so spread an electron depends on the cell. At its one k-point, the perfect crystal's lowest empty level lies 0.47 eV above the conduction-band bottom, and the electron gains up to 0.18 eV by exchange with itself."]}, "run_times": ["HSE06 single point, with a search for lower states, in our DFT code (48 atoms): 80 s on 8 vCPUs (AMD EPYC).", "HSE06 relaxation, with a search for lower states, in our DFT code, 5 runs (48 atoms): 55 to 434 s each on 8 vCPUs (AMD EPYC, Intel Xeon).", "HSE06 band edges of the host in our DFT code (4 atoms): 5 s on 16 vCPUs (AMD EPYC).", "HSE06 relaxation of the host's own cell in our DFT code (4 atoms): 9 s on 8 vCPUs (AMD EPYC).", "HSE06 band edges of the host in our DFT code (4 atoms): 7 s on 8 vCPUs (AMD EPYC).", "DD-RSH-CAM single point, with a search for lower states, in our DFT code, 2 runs (48 atoms): 71 to 116 s each on 8 vCPUs (AMD EPYC).", "DD-RSH-CAM relaxation, with a search for lower states, in our DFT code, 5 runs (48 atoms): 111 to 568 s each on 8 vCPUs (AMD EPYC, Intel Xeon).", "DD-RSH-CAM band edges of the host in our DFT code (4 atoms): 6 s on 16 vCPUs (AMD EPYC).", "DD-RSH-CAM relaxation of the host's own cell in our DFT code (4 atoms): 16 s on 8 vCPUs (Intel Xeon).", "DD-RSH-CAM band edges of the host in our DFT code (4 atoms): 11 s on 8 vCPUs (AMD EPYC).", "HSE06 single point of a reference in our DFT code, 2 runs (2 to 4 atoms): 17 to 28 s each on 8 vCPUs (AMD EPYC).", "r²SCAN+rVV10 single point, with a search for lower states, in our DFT code, 2 runs (48 atoms): 30 to 85 s each on 8 vCPUs (AMD EPYC, Intel Xeon).", "r²SCAN+rVV10 single point of a reference in our DFT code, 2 runs (2 to 4 atoms): 7 to 8 s each on 8 vCPUs (Intel Xeon)."]}